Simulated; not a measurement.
{"formula": "Cr2RuPt9", "space_group": "P4/mmm", "property": "Bader charges", "method": {"name": "r²SCAN, with Bader's analysis of the density", "program": "our DFT code", "known_error": "In our tests on over 100 crystals, our DFT code's and VASP's mean charges of an element differed by 0.01 e in the median, and by about 0.3 e at most, in perchlorates, where our DFT code's match a calculation with all the electrons."}, "notes": ["Sites are numbered by element in the order of the structure's list, and are given only where an element's atoms differ by 0.05 e or more.", "A Bader charge is not an oxidation state: in a salt it's usually smaller, and in an alloy it also counts how the atoms share the space.", "Our own script averages the atoms' charges, and gives any maximum of the density on a bond between two like atoms of a non-metal or metalloid to those atoms.", "Electrons between the atoms, as in an electride, count as an atom's unless the density has a maximum there.", "The values leave out spin–orbit coupling.", "The remaining notes are on the crystal's structure and ground state.", "r²SCAN puts the magnetic metals Cr, Fe and Co too low in energy beside many of their compounds, so one that has been made can seem unstable, most of all where that element is among its competing phases.", "The magnetic orders were compared without spin–orbit coupling, which is strong on Ru, and can change which is lowest.", "r²SCAN can give a metal moments that are too large, or that the real one lacks, and can choose the wrong order."], "values": {"mean_charges_e": {"Cr": 1.18, "Ru": 0.57, "Pt": -0.33}, "charges_of_unlike_sites_e": {"Pt1": -0.21, "Pt2": -0.4, "Pt3": -0.38, "Pt4": -0.29}, "mean_basin_volumes_Å3": {"Cr": 9.5, "Ru": 13.2, "Pt": 16.3}}, "structure": {"cell": {"a": 3.907, "c": 11.742}, "sites": [["Cr", "2g", 0, 0, 0.3357], ["Ru", "1a", 0, 0, 0], ["Pt", "1c", 0.5, 0.5, 0], ["Pt", "2e", 0, 0.5, 0.5], ["Pt", "2h", 0.5, 0.5, 0.3335], ["Pt", "4i", 0, 0.5, 0.1679]], "relaxed_in": "r²SCAN", "starting_structure": "a calculated one from the Alexandria database"}, "ground_state": {"method": "r²SCAN", "program": "our DFT code", "energy_above_hull_meV_per_atom": 35, "magnetic_order": "ferrimagnetic"}, "run_times": {"this_property": ["Our DFT code, r²SCAN single point with Bader charges (12 atoms, 486 k-points, spin-polarised): 48 s on 16 vCPUs (Intel Xeon)."]}}